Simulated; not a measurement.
{"film": "amorphous In–Ga–Zn oxide (In:Ga:Zn = 1:1:4)", "defect": "an oxygen vacancy", "method": "Plane-wave PAW DFT in VASP 6.6.1, with the potentials In_d, Ga_d_GW, Zn, O and H, at 450 eV, in a periodic amorphous cell of about 72 metal atoms, made self-consistent at the one k-point (¼, ¼, ¼). Each run begins with a rough one in PBEsol, which in a charged cell gives a BRMIX warning, as it starts from neutral atoms. Every run is a single point at a structure that r²SCAN relaxed in our DFT code, in a cell that a learned potential had quenched. A defect's structure is a minimum from a search about one site. It needn't be the lowest there, nor its charge the stable one. The cell has one defect for about 100 O, and a uniform background cancels any charge. Its O are matched to the perfect film's by the least movement, which also names any vacant site, and a distance from the defect is from the nearest of that site and its H. The O K edge is the absorption of X-rays by one O's 1s electron, in the dipole approximation, as the mean of three polarisations. The cell is made self-consistent, without spin, with a whole 1s electron or half of one taken from that O and from the cell, in the meta-GGA r²SCAN or LAK. With that density held, the empty levels are found at four special k-points. A line's energy is its level, plus the cost in total energy of the whole hole in the same functional, plus one constant for each method, which puts crystalline ZnO's highest peak at 537.6 eV, the median of seven published spectra, which span 1.1 eV. Lines are Gaussians, 1 eV wide at half height, and there are no vibrations or excitations of a second electron. Everything is for 528 to 548 eV. The edge is where the cross-section first reaches 0.25 Mb, the mean energy is weighted by it, and a peak is a maximum that stands out by 3% of the highest. An initial-state shift is the depth of r²SCAN's 1s level with no hole, less the mean in the perfect cell. For that, the levels of the half of the atoms that lie furthest from the defect are aligned with the perfect cell's. The O is the hydroxyl's, or at a vacancy the one within 4 Å whose level the vacancy changes most, up or down. It's compared with the O at the same site of the perfect film. A film's spectrum would be the mean over all its O. In, Ga and Zn count as bonded to O within 2.65, 2.35 and 2.5 Å, and to H within 2.45, 2.2 and 2.25, and H to O within 1.3.", "film's_making": "The film is modelled by 6 cubic, periodic and stoichiometric cells of 156 atoms, with no surface and no hydrogen of their own. A learned potential cooled each from a melt, at 10 K/ps from 1,900 to 700 K, at no pressure. 2 more of this film's cells were dropped for beginning to crystallise. r²SCAN relaxed the cells to zero pressure, though a cube keeps a shear stress of about 1 GPa, and aged them: it put a vacancy (neutral, and +2) or a proton at each O, or a hydride beside each metal atom, relaxed, undid that and relaxed again, and kept any form that was over 0.04 eV lower with no O–O or metal–metal bond. A wider search can still find lower ones. A sputtered or ALD film isn't made so, and its structure may differ.", "known_errors": "At three sites in r²SCAN with a whole hole, a 3×3×3 mesh in place of the four k-points changed the cross-section by 1% on average, and moved the edge and peaks by at most 0.1 eV, though a faint peak can come or go. No larger cell was tried, and no second code has repeated a spectrum.", "lab_check": "Six measured peaks of crystalline β-Ga₂O₃, In₂O₃ and Mg(OH)₂ were compared with our nearest ones. On the scale that we had fixed beforehand, from the highest peaks of ZnO and MgO, r²SCAN's with a whole hole were 1.0 eV off on average, or 30% of the peaks' spacing, which misses our bar of 15%. That matched different peaks of MgO, so after seeing the spectra we set the scale here on ZnO alone. On it the miss is 0.5 eV (15%) with a whole hole in either functional, which is no fresh test. Half a hole does as well on the oxides, but gives no separate first peak in the hydroxide. The heights weren't checked, and we found no measured spectrum of a film like these or of a defect.", "series": "O K edges: oxygen vacancies in amorphous In–Ga–Zn oxide (In:Ga:Zn = 1:1:4)", "cell": {"name": "cell 6, site 108", "atoms_with_no_defect": "In12 Ga12 Zn48 O84", "side_Å": 12.51, "film's_density_g/cm³": 5.7}, "charge": "0", "metals_about_the_vacant_site_in_the_perfect_film": "InZn2", "atoms_within_4_Å_of_the_defect_or_described_below,_by_their_numbers_in_this_cell,_xyz_in_Å": "the vacant site: 0.00 0.00 0.00; Zn 70: -1.37 -0.28 0.80; Zn 45: 0.57 -1.63 -0.10; In 9: -0.34 0.42 -1.70; O 101: 1.48 1.53 -1.57; O 111: 2.12 -1.26 1.11; O 135: -0.37 -0.64 2.65; Zn 29: 1.16 2.60 0.00; O 82: -2.54 1.26 0.91; In 1: 1.57 0.22 2.54; O 151: 1.93 -1.80 -1.49; O 79: -2.54 -1.84 0.99; O 76: 2.33 1.86 1.44; O 127: -1.90 1.74 -2.10; O 91: -0.55 3.33 0.49; O 116: -0.24 -3.46 -0.13; Zn 27: -2.14 2.72 -0.42; O 85: 0.01 -0.49 -3.51; Ga 16: 3.30 -1.62 -0.27; Zn 43: -0.90 3.08 2.32; Zn 68: -2.20 -3.29 -0.30", "O": "atom 101", "is": "the most changed O within 4 Å", "neighbours_(and_how_many_O_each_metal_has)": "Ga at 1.86 Å (4 O), Zn at 1.93 Å (4 O), In at 2.13 Å (3 O)", "from_the_defect_Å": 2.64, "in_the_perfect_film": "Ga at 1.90 Å (4 O), Zn at 2.03 Å (4 O), Zn at 2.14 Å (4 O), In at 2.17 Å (4 O)", "moved_from_there_Å": 0.44, "initial-state_shift_in_r²SCAN_eV": -0.34, "of_which_the_change_from_the_perfect_film_eV": -0.8, "absorption_in_the_perfect_film": {"cross-section_in_Mb_at_every_0.5_eV_from_528_eV": {"r²SCAN, whole hole": "0.00 0.00 0.00 0.00 0.00 0.01 0.04 0.12 0.26 0.42 0.52 0.68 0.86 1.09 1.30 1.19 0.93 0.83 0.85 0.89 0.85 0.72 0.61 0.52 0.42 0.34 0.31 0.34 0.38 0.40 0.38 0.36 0.39 0.41 0.38 0.36 0.37 0.37 0.35 0.33 0.33", "r²SCAN, half a hole": "0.00 0.00 0.00 0.00 0.00 0.02 0.06 0.17 0.33 0.43 0.49 0.59 0.72 1.00 1.30 1.27 1.07 1.00 1.12 1.21 1.11 0.95 0.82 0.71 0.57 0.46 0.44 0.48 0.49 0.47 0.44 0.46 0.50 0.47 0.43 0.44 0.44 0.42 0.39 0.38 0.37", "LAK, whole hole": "0.00 0.00 0.00 0.00 0.00 0.01 0.05 0.13 0.27 0.42 0.53 0.69 0.87 1.12 1.28 1.12 0.90 0.80 0.81 0.84 0.80 0.68 0.57 0.50 0.41 0.33 0.30 0.33 0.37 0.39 0.37 0.35 0.38 0.40 0.36 0.35 0.37 0.36 0.34 0.32 0.32"}, "peaks_in_eV_(and_Mb)": {"r²SCAN, whole hole": "535.1 (1.31), 537.6 (0.89), 544.4 (0.41)", "r²SCAN, half a hole": "535.2 (1.33), 537.5 (1.21), 541.9 (0.50), 544.0 (0.50)", "LAK, whole hole": "535.0 (1.28), 537.6 (0.84), 544.4 (0.40)"}, "edge_eV": {"r²SCAN, whole hole": 531.96, "r²SCAN, half a hole": 531.76, "LAK, whole hole": 531.93}, "mean_energy_eV": {"r²SCAN, whole hole": 538.44, "r²SCAN, half a hole": 538.69, "LAK, whole hole": 538.38}}, "absorption_with_the_defect": {"cross-section_in_Mb_at_every_0.5_eV_from_528_eV": {"r²SCAN, whole hole": "0.00 0.00 0.00 0.00 0.00 0.02 0.07 0.17 0.30 0.41 0.51 0.69 0.92 1.04 1.12 1.15 1.06 0.97 0.85 0.68 0.58 0.52 0.50 0.49 0.42 0.39 0.40 0.39 0.36 0.37 0.40 0.40 0.39 0.37 0.34 0.31 0.32 0.34 0.35 0.34 0.34", "r²SCAN, half a hole": "0.00 0.00 0.00 0.01 0.03 0.06 0.12 0.23 0.34 0.37 0.44 0.61 0.79 0.94 1.09 1.15 1.20 1.28 1.18 0.98 0.83 0.74 0.72 0.62 0.54 0.53 0.51 0.46 0.45 0.48 0.49 0.49 0.48 0.42 0.37 0.36 0.38 0.39 0.38 0.37 0.36", "LAK, whole hole": "0.00 0.00 0.00 0.00 0.00 0.02 0.08 0.18 0.31 0.42 0.53 0.72 0.94 1.04 1.10 1.11 1.01 0.92 0.80 0.63 0.54 0.49 0.48 0.48 0.42 0.39 0.39 0.38 0.35 0.35 0.40 0.40 0.39 0.36 0.32 0.30 0.31 0.33 0.34 0.33 0.33"}, "peaks_in_eV_(and_Mb)": {"r²SCAN, whole hole": "535.4 (1.15), 543.2 (0.41)", "r²SCAN, half a hole": "536.5 (1.28), 543.5 (0.49)", "LAK, whole hole": "535.3 (1.12), 543.3 (0.40)"}, "edge_eV": {"r²SCAN, whole hole": 531.79, "r²SCAN, half a hole": 531.57, "LAK, whole hole": 531.77}, "mean_energy_eV": {"r²SCAN, whole hole": 538.35, "r²SCAN, half a hole": 538.58, "LAK, whole hole": 538.3}}, "change_from_the_perfect_film_eV": {"edge": {"r²SCAN, whole hole": -0.16, "r²SCAN, half a hole": -0.19, "LAK, whole hole": -0.16}, "mean energy": {"r²SCAN, whole hole": -0.08, "r²SCAN, half a hole": -0.11, "LAK, whole hole": -0.09}}, "run_times": ["r²SCAN ground state, with core levels and field gradients, in VASP, 2 runs (155 to 156 atoms): 657 to 728 s each on 16 vCPUs (AMD EPYC, Intel Xeon).", "r²SCAN single point with a core hole, and its absorption at that density, in VASP, 2 runs (155 to 156 atoms): 1,410 to 1,603 s each on 16 vCPUs (AMD EPYC, Intel Xeon).", "r²SCAN single point with half a core hole, and its absorption at that density, in VASP, 2 runs (155 to 156 atoms): 1,491 to 2,604 s each on 16 vCPUs (AMD EPYC, Intel Xeon).", "LAK single point with a core hole, and its absorption at that density, in VASP, 2 runs (155 to 156 atoms): 1,865 to 3,555 s each on 16 vCPUs (AMD EPYC, Intel Xeon).", "LAK ground state, with core levels and field gradients, in VASP, 2 runs (155 to 156 atoms): 534 to 550 s each on 16 vCPUs (Intel Xeon)."]}